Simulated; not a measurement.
{"material": "amorphous Si₁₂Te₈₈", "nominal_atomic_percent": {"Si": 12.0, "Te": 88.0}, "how_its_cells_were_made": "A learned potential (a NEP) cooled 6 melts of about 100 atoms (starting temperature 1200 K) at 0.7 K/ps, under 0.3 GPa, and another, PET-MAD, annealed them. VASP, in r²SCAN+rVV10 without spin, then relaxed each glass's atoms and volume at 0 K. The melts were cooled under a load, which was chosen to bring six trial glasses near their measured densities. So fast a quench leaves more disorder than a real glass has, and the composition may really crystallise or unmix.", "cell": "Number 1 of 6. One cell's values scatter about the glass's.", "atoms_in_the_cell": {"Si": 12, "Te": 88}, "structure": {"method": "A learned potential's quench, last relaxed in r²SCAN+rVV10 by our DFT code.", "cubic_cell_side_angstrom": 15.413, "positions_angstrom": {"Si": [[9.97, 10.87, 0.22], [4.54, 7.86, 2.26], [13.93, 3.81, 8.55], [8.4, 12.93, 6.8], [9.02, 13.26, 2.64], [7.86, 2.11, 12.17], [1.78, 9.47, 7.01], [1.17, 4.55, 10.96], [2.6, 5.29, 2.23], [3.87, 3.57, 12.6], [7.59, 4.44, 12.37], [11.03, 2.91, 0.85]], "Te": [[1.62, 4.44, 13.45], [4.26, 14.85, 1.25], [6.83, 3.49, 4.47], [14.46, 10.22, 4.3], [6.97, 1.23, 14.38], [0.89, 0.7, 8.13], [14.81, 13.38, 0.47], [10.84, 12.65, 14.08], [1.08, 8.42, 4.75], [15.29, 10.38, 13.39], [10.0, 0.06, 9.77], [3.48, 3.95, 10.09], [0.29, 5.24, 7.41], [8.61, 11.67, 4.63], [2.99, 7.05, 0.44], [6.1, 13.79, 7.37], [15.13, 10.15, 8.31], [4.89, 12.17, 13.83], [6.32, 0.1, 5.03], [6.95, 7.42, 1.83], [10.8, 4.71, 7.12], [5.95, 11.53, 9.65], [1.99, 10.86, 1.11], [14.07, 7.88, 13.78], [9.84, 0.73, 0.1], [0.12, 5.12, 2.61], [6.65, 1.14, 10.16], [8.8, 11.18, 8.61], [11.89, 12.66, 5.62], [10.36, 1.74, 12.02], [6.73, 13.25, 12.04], [9.74, 5.13, 13.48], [12.56, 6.3, 4.51], [2.41, 0.04, 5.88], [4.45, 10.4, 2.24], [11.7, 10.55, 2.04], [3.81, 6.38, 4.22], [9.24, 4.81, 4.1], [14.47, 14.81, 13.14], [9.91, 8.57, 14.62], [11.47, 13.36, 1.97], [11.67, 10.0, 11.07], [14.85, 2.73, 10.66], [3.16, 7.93, 8.53], [3.74, 3.32, 1.15], [9.29, 11.69, 11.96], [6.35, 4.28, 7.05], [0.44, 3.3, 4.91], [12.24, 8.45, 6.31], [2.79, 0.42, 10.16], [14.87, 7.68, 1.02], [1.49, 13.44, 13.39], [4.29, 1.15, 13.19], [12.73, 3.43, 14.45], [0.58, 12.31, 3.01], [13.72, 0.56, 1.89], [5.72, 9.04, 7.95], [5.04, 9.99, 5.43], [13.22, 13.21, 11.23], [8.24, 2.71, 8.42], [7.51, 8.35, 11.25], [2.12, 1.15, 1.78], [12.09, 5.23, 9.53], [11.76, 11.16, 8.33], [3.1, 2.67, 5.43], [2.99, 11.62, 6.49], [2.41, 13.13, 10.7], [9.25, 4.74, 0.83], [10.16, 14.72, 6.56], [7.74, 11.75, 1.04], [1.88, 9.67, 11.6], [7.23, 8.15, 14.36], [12.69, 2.28, 7.01], [12.09, 2.67, 3.1], [4.72, 13.67, 3.65], [14.34, 13.97, 5.68], [0.22, 6.67, 9.96], [5.53, 5.16, 13.66], [12.75, 15.3, 9.44], [4.21, 9.61, 13.1], [12.23, 7.25, 1.92], [9.72, 7.54, 7.19], [8.37, 0.31, 2.6], [0.25, 12.93, 8.06], [8.44, 7.43, 4.62], [10.16, 7.71, 10.67], [7.58, 5.63, 10.12], [15.08, 2.12, 0.04]]}}, "density": {"method": "The volume that VASP's r²SCAN+rVV10 gave after the learned potential's quench.", "known_error": "It was about 4% under the measured density in 32 chalcogenide glasses and films.", "g_per_cm3": 5.25}, "thermal_conductivity": {"method": "Calculated by the harmonic theory of Allen and Feldman, in r²SCAN+rVV10 without spin, by our plane-wave PAW DFT code. That relaxed the cell's atoms again at its volume, to 0.003 eV/Å, and found its force constants by perturbation theory, at 300 eV and Γ. They were interpolated to 4×4×4 wavevectors. The long-ranged forces of the Born charges are left out in this cell, and the levels there are smeared by 0.05 eV. A mode's diffusivity sums its couplings to the others by the heat flux, and we gave that sum's delta function a Gaussian's standard deviation of 0.27 meV, which is four spacings of the lower half of the modes. The modes have Bose–Einstein statistics, and the structure is frozen at every temperature. Anharmonicity, the long free paths of sound waves, any electrons' heat and a film's interfaces are left out.", "known_error": "It usually reads low, and it failed its check on changes. For about 35 chalcogenide glasses and films at room temperature, it gave a median of about 0.75 of the measured value, and 0.6 to 1.15 for eight in ten. Most bulk selenides read about 0.7, as did Ge₂Sb₂Te₅, the best-measured film, while one laboratory's films and two Te-rich glasses mostly read high. It followed the changes among bulk Ge–Ga–Se glasses, but among like tellurides it did worse than assuming none. Other temperatures are unchecked, and many such glasses soften or crystallise below 600 K.", "at_300_k_w_per_m_k": 0.122, "along_x_y_and_z_at_300_k_w_per_m_k": [0.12, 0.11, 0.135], "by_temperature_w_per_m_k": {"100 K": 0.116, "150 K": 0.119, "200 K": 0.121, "250 K": 0.121, "300 K": 0.122, "400 K": 0.122, "500 K": 0.122, "600 K": 0.123}, "notes_on_the_results": {"cautions": ["Its response to a field was very uneven, or off by over 10% by the program's estimate, so it was run again without the field."]}}, "run_times": ["r²SCAN+rVV10 relaxation, perturbation theory with a field and Allen–Feldman sums in our DFT code (100 atoms): 3,283 s on 16 vCPUs (AMD EPYC).", "r²SCAN+rVV10 relaxation, perturbation theory and Allen–Feldman sums in our DFT code (100 atoms): 2,947 s on 16 vCPUs (AMD EPYC)."]}